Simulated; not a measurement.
{"material": "WNi₄ on AlGaAs₂(001)", "family": "metallic compounds on III–V and II–VI semiconductors", "design": {"semiconductor": "AlGaAs2", "face": "(001)", "contact": "WNi4"}, "name": "WNi₄ on AlGaAs₂(001)", "semiconductor": "AlGaAs2", "semiconductor_face": "(001)", "contact": "WNi4", "contact_structure": "relaxed from COD 1523560", "contact_space_group": "I4/m", "spin": "none, so any magnetic order is left out", "terminating_element": null, "segregated_element": null, "method": "Periodic cells of alternating semiconductor and contact, each with two interfaces and its own orientation of the contact, which takes the strain. The learned potential PET-MAD chose each cell's endings and arrangement. Our DFT code then relaxed all but the semiconductor's middle in r²SCAN (PAW, 480 eV). A barrier joins r²SCAN's Fermi level to the bulk's HSE06 band edges through the electrostatic potential in that middle, with spin–orbit coupling in the valence edge. It and the interface energy are means of the cell's two interfaces. The interface energy is against the bulk semiconductor and the strained contact, whose strain energy is the learned potential's, at the chemical potentials given, which are in the middle of any range that is left free, and against the pure element for any added atoms. That with no reservoir has each cell at the potentials that favour it least, of those that the two crystals allow with the difference between the two mixed elements held as given. A relaxation has settled once its forces are under 0.12 eV/Å and the next step promises under 0.03 eV, or once they are under 0.35 eV/Å and two steps have gained under 0.03 eV.", "check_against_measurements": {"summary": "This method failed its comparison with measurements on such contacts. Against 47 published barriers of cleanly laid contacts on III–V crystals, nearly all pure metals and two on an antimony-covered face, it was 0.30 eV off (root mean square), and 0.19 eV too low on average. The difference between two contacts on one crystal was 0.22 eV off, which is worse than the 0.17 eV of predicting none, though the difference between two semiconductors under one metal did beat that. These compounds, the ordered alloys and interface energies are unchecked. So these values are this method's, and aren't known to be a real contact's.", "properties": {}}, "notes": ["arsenic's chemical potential is against its layers as r²SCAN relaxed them, which lie much further apart than in grey arsenic", "every interface is clean and at 0 K; the search lets the outer 3 to 4 Å of each crystal mix, which for a reactive metal can take up most or all of the contact, as that may be only 11 Å thick", "the search is short and can miss the lowest arrangement, and the barriers have no image lowering or band bending", "the k-mesh is shifted to leave out the zone's centre, so states at a band's very edge aren't sampled; a negative barrier means that the Fermi level lies in the band, and its size is rough", "VASP supplied the band edges' small steps from the k-mesh to the true extrema, and the spin–orbit shift", "the two mixed elements' chemical potentials differ as the energies of formation of AlAs and GaAs do, or as nearly as the contact allows", "AlGaAs₂ is an ordered crystal, which stands for the alloy with equal parts", "a parent compound's calculated gap is 0.2 to 0.4 eV too narrow, so this crystal's is probably narrower than the real alloy's"], "caution": "Some of these results are doubtful; see the notes after them.", "electron_barrier_eV": 0.96, "hole_barrier_eV": 0.78, "hse06_band_gap_eV": 1.74, "interface_energy_J_per_m2": 0.92, "interface_energy_with_no_reservoir_J_per_m2": 1.12, "values_are": "means over the cells", "cells_without_a_result": 0, "barrier_standard_error_eV": 0.08, "barrier_standard_error_is": "from the 0.14 eV by which such a contact's cells usually scatter", "chemical_potentials_against_the_elements_eV": {"Al": -0.79, "Ga": -0.45, "As": -0.45, "W": -0.15, "Ni": -0.04}, "cells": [{"contact_face": "(110)", "contact_strains_percent": [-0.1, -2.1], "area_angstrom2": 96.7, "formula": "Al24As54Ga25Ni113W21", "electron_barrier_eV": 0.87, "hole_barrier_eV": 0.87, "interface_energy_J_per_m2": 0.7, "k_mesh": [4, 2, 1], "largest_force_eV_per_angstrom": 0.048, "relaxation_settled": true, "thickest_mixed_layer_angstrom": 1.3, "contact_atoms": 134, "contact_atoms_over_3.6_angstrom_from_the_semiconductors": 77, "structure_from_the_learned_potential": {"lattice_angstrom": [[-8.029, 0.0, 0.0], [-4.015, -12.044, 0.0], [-1.983, -3.67, 39.049]], "species": ["W", "W", "W", "W", "W", "W", "W", "Ni", "Ni", "Ni", "Ni", "Ni", "Ni", "Ni", "Ni", "Ni", "Ni", "Ni", "Ni", "Ni", "Ni", "Ni", "Ni", "Ni", "Ni", "Ni", "Ni", "Ni", "Ni", "Ni", "Ni", "Ni", "Ni", "Ni", "Ni", "As", "As", "As", "As", "As", "As", "Ga", "Al", "Al", "Al", "Al", "Al", "Al", "As", "As", "As", "As", "As", "As", "Ga", "Ga", "Ga", "Ga", "Ga", "Ga", "As", "As", "As", "As", "As", "As", "Al", "Al", "Al", "Al", "Al", "Al", "As", "As", "As", "As", "As", "As", "Ga", "Ga", "Ga", "Ga", "Ga", "Ga", "As", "As", "As", "As", "As", "As", "Al", "Al", "Al", "Al", "Al", "Al", "As", "As", "As", "As", "As", "As", "Ga", "Ga", "Ga", "Ga", "Ga", "Ga", "As", "As", "As", "As", "As", "As", "Al", "Al", "Al", "Al", "Al", "Al", "As", "As", "As", "As", "As", "As", "Ga", "Ga", "Ga", "Ga", "Ga", "Ni", "Ga", "As", "As", "As", "As", "As", "As", "Ni", "Ni", "Ni", "Ni", "Ni", "Ni", "Ni", "Ni", "Ni", "Ni", "Ni", "Ni", "Ni", "Ni", "Ni", "Ni", "Ni", "Ni", "Ni", "Ni", "Ni", "Ni", "Ni", "Ni", "Ni", "Ni", "Ni", "Ni", "W", "W", "W", "W", "W", "W", "W", "Ni", "Ni", "Ni", "Ni", "Ni", "Ni", "Ni", "Ni", "Ni", "Ni", "Ni", "Ni", "Ni", "Ni", "Ni", "Ni", "Ni", "Ni", "Ni", "Ni", "Ni", "Ni", "Ni", "Ni", "Ni", "Ni", "Ni", "Ni", "W", "W", "W", "W", "W", "W", "W", "Ni", "Ni", "Ni", "Ni", "Ni", "Ni", "Ni", "Ni", "Ni", "Ni", "Ni", "Ni", "Ni", "Ni", "Ni", "Ni", "Ni", "Ni", "Ni", "Ni", "Ni", "Ni", "Ni", "Ni", "Ni", "Ni", "Ni", "Ni"], "cartesian_positions_angstrom": [[-8.294, -8.448, -15.562], [-4.285, -3.262, -15.553], [-4.285, -6.703, -15.556], [-8.308, -4.995, -15.554], [-4.276, -10.162, -15.53], [-8.291, -1.545, -15.522], [-8.314, -11.863, -15.531], [-10.7, -8.44, -14.745], [-2.676, -1.542, -14.719], [-6.677, -6.7, -14.735], [-6.677, -10.166, -14.72], [-6.692, -3.271, -14.719], [-2.67, -4.996, -14.711], [-10.696, -11.866, -14.659], [-9.118, -6.765, -13.954], [-5.089, -8.43, -13.946], [-1.096, -3.269, -13.934], [-5.104, -4.956, -13.939], [-5.083, -11.884, -13.907], [-5.134, -1.56, -13.916], [-9.121, -10.118, -13.914], [-7.412, -8.444, -13.164], [-7.501, -4.976, -13.147], [-7.485, -11.864, -13.14], [-3.458, -6.761, -13.142], [-3.458, -3.239, -13.119], [-3.416, -10.087, -13.068], [-7.449, -1.611, -13.04], [-5.859, -10.167, -12.218], [-5.868, -6.614, -12.177], [-1.914, -1.532, -12.169], [-1.851, -5.114, -12.17], [-9.928, -11.77, -12.0], [-9.996, -8.325, -11.803], [-6.003, -3.493, -11.785], [-8.174, -6.792, -11.816], [-4.138, -4.98, -11.8], [-4.324, -1.498, -11.763], [-4.246, -11.875, -11.709], [-8.451, -3.316, -11.679], [-4.399, -8.397, -11.674], [-8.177, -10.107, -11.673], [-10.187, -10.014, -10.064], [-10.136, -6.381, -10.061], [-6.108, -5.486, -10.034], [-6.037, -10.628, -9.873], [-1.968, -1.407, -9.795], [-5.964, -2.299, -9.791], [-8.107, -5.952, -8.594], [-4.092, -6.039, -8.584], [-8.107, -10.073, -8.563], [-4.055, -10.054, -8.502], [-7.992, -1.953, -8.462], [-3.945, -2.023, -8.425], [-8.017, -8.0, -7.174], [-4.06, -8.017, -7.105], [-8.054, -4.007, -7.086], [-3.962, -4.076, -7.08], [-8.044, -12.031, -7.059], [-11.992, -12.012, -7.036], [-10.035, -8.022, -5.715], [-1.993, -4.022, -5.64], [-6.052, -8.029, -5.68], [-6.012, -4.026, -5.689], [-10.016, -12.039, -5.621], [-6.01, -12.037, -5.666], [-10.037, -10.037, -4.256], [-2.007, -6.022, -4.256], [-6.022, -10.037, -4.256], [-6.022, -6.022, -4.256], [-6.022, -2.007, -4.256], [-2.007, -2.007, -4.256], [-8.029, -10.037, -2.844], [-8.029, -6.022, -2.844], [-4.015, -10.037, -2.844], [-4.015, -6.022, -2.844], [-4.015, -2.007, -2.844], [-8.029, -2.007, -2.844], [-8.029, -8.029, -1.422], [-8.029, -4.015, -1.422], [-4.015, -8.029, -1.422], [-4.015, -4.015, -1.422], [-8.029, -12.044, -1.422], [0.0, 0.0, -1.422], [-10.037, -8.029, 0.0], [-2.007, -4.015, 0.0], [-6.022, -8.029, 0.0], [-6.022, -4.015, 0.0], [-10.037, -12.044, 0.0], [-6.022, -12.044, 0.0], [-10.037, -10.037, 1.411], [-2.007, -6.022, 1.411], [-6.022, -10.037, 1.411], [-6.022, -6.022, 1.411], [-6.022, -2.007, 1.411], [-2.007, -2.007, 1.411], [-8.029, -10.037, 2.822], [-8.029, -6.022, 2.822], [-4.015, -10.037, 2.822], [-4.015, -6.022, 2.822], [-4.015, -2.007, 2.822], [-8.029, -2.007, 2.822], [-8.029, -8.029, 4.245], [-8.029, -4.015, 4.245], [-4.015, -8.029, 4.245], [-4.015, -4.015, 4.245], [-8.029, -12.044, 4.245], [0.0, 0.0, 4.245], [-10.057, -8.048, 5.673], [-1.98, -3.988, 5.688], [-6.007, -8.065, 5.685], [-6.043, -4.004, 5.667], [-10.064, -12.044, 5.67], [-5.985, -12.047, 5.688], [-6.044, -6.03, 7.025], [-2.025, -6.023, 7.032], [-6.08, -1.998, 7.084], [-10.124, -10.051, 7.099], [-1.861, -1.985, 7.126], [-5.922, -10.066, 7.134], [-3.981, -1.982, 8.337], [-8.04, -10.118, 8.374], [-4.043, -5.962, 8.432], [-8.052, -6.085, 8.447], [-3.984, -10.186, 8.716], [-7.942, -1.874, 8.745], [-8.177, -8.15, 9.785], [-4.195, -3.912, 9.789], [-4.158, -0.052, 9.801], [-4.119, -7.973, 9.874], [-8.102, -4.085, 9.925], [-7.796, -0.019, 10.322], [-6.223, -1.712, 11.454], [-2.079, -0.049, 11.453], [-10.198, -6.94, 11.533], [-2.254, -3.49, 11.534], [-6.262, -8.649, 11.537], [-6.172, -5.204, 11.545], [-10.249, -10.452, 11.561], [-0.617, -1.783, 12.029], [-4.613, -7.004, 12.037], [-4.629, -10.359, 12.042], [-8.658, -8.663, 12.044], [-8.637, -5.148, 12.039], [-4.637, -3.486, 12.058], [-4.598, -0.044, 12.08], [-3.046, -1.745, 12.924], [-7.04, -10.397, 12.931], [-7.056, -3.485, 12.929], [-7.074, -6.927, 12.944], [-3.051, -5.227, 12.943], [-3.04, -8.669, 12.949], [-7.102, -0.057, 12.962], [-5.423, -1.766, 13.761], [-1.415, -3.477, 13.765], [-9.437, -10.393, 13.771], [-9.436, -6.93, 13.766], [-1.418, -0.057, 13.773], [-5.431, -8.665, 13.775], [-5.419, -5.227, 13.769], [-3.843, -3.486, 14.534], [-7.859, -8.667, 14.541], [-3.841, -0.057, 14.544], [-7.852, -1.782, 14.542], [-7.853, -5.209, 14.544], [-3.837, -6.943, 14.549], [-3.841, -10.374, 14.56], [-6.24, -3.489, 15.363], [-6.243, -0.062, 15.376], [-6.246, -10.382, 15.38], [-2.229, -5.211, 15.374], [-2.231, -1.773, 15.376], [-10.255, -8.66, 15.378], [-6.245, -6.94, 15.378], [-4.626, -8.659, 16.188], [-8.64, -6.935, 16.18], [-4.625, -5.216, 16.18], [-0.61, -0.059, 16.187], [-8.64, -10.382, 16.193], [-8.64, -3.495, 16.183], [-4.622, -1.777, 16.197], [-7.054, -8.658, 17.014], [-3.036, -6.936, 17.011], [-7.051, -5.215, 17.008], [-3.039, -0.057, 17.017], [-11.067, -10.38, 17.016], [-3.038, -3.499, 17.012], [-7.052, -1.78, 17.013], [-5.444, -10.38, 17.8], [-9.458, -8.657, 17.798], [-5.442, -6.937, 17.795], [-1.429, -1.779, 17.798], [-5.442, -0.058, 17.803], [-9.457, -5.217, 17.795], [-5.443, -3.5, 17.794], [-7.87, -10.38, 18.624], [-3.855, -8.657, 18.621], [-7.87, -6.936, 18.618], [-3.854, -1.781, 18.625], [-7.871, -0.059, 18.62], [-3.854, -5.218, 18.621], [-7.87, -3.5, 18.619], [-2.241, -0.059, 19.442], [-10.27, -10.38, 19.44], [-6.255, -8.655, 19.439], [-2.24, -3.501, 19.442], [-6.255, -1.781, 19.438], [-10.27, -6.935, 19.44], [-6.255, -5.217, 19.437], [-4.642, -10.38, 20.257], [-8.657, -8.656, 20.258], [-4.641, -6.934, 20.26], [-0.628, -1.783, 20.258], [-4.641, -0.061, 20.261], [-8.656, -5.218, 20.261], [-4.64, -3.502, 20.259], [-7.068, -10.38, 21.08], [-3.053, -8.657, 21.079], [-7.07, -6.934, 21.082], [-3.049, -1.785, 21.088], [-7.071, -0.062, 21.076], [-3.05, -5.217, 21.092], [-7.068, -3.502, 21.082], [-1.446, -0.062, 21.868], [-9.471, -10.382, 21.862], [-5.457, -8.654, 21.866], [-1.443, -3.504, 21.878], [-5.456, -1.79, 21.864], [-9.476, -6.935, 21.872], [-5.461, -5.212, 21.87], [-3.864, -0.065, 22.692], [-3.872, -10.382, 22.684], [-7.888, -8.655, 22.687], [-3.868, -3.504, 22.703], [-7.893, -1.789, 22.685], [-3.869, -6.932, 22.698], [-7.89, -5.213, 22.706]]}, "structure_relaxed_in_r2scan": {"lattice_angstrom": [[-8.029, 0.0, 0.0], [-4.015, -12.044, 0.0], [-1.923, -3.694, 39.098]], "species": ["W", "W", "W", "W", "W", "W", "W", "Ni", "Ni", "Ni", "Ni", "Ni", "Ni", "Ni", "Ni", "Ni", "Ni", "Ni", "Ni", "Ni", "Ni", "Ni", "Ni", "Ni", "Ni", "Ni", "Ni", "Ni", "Ni", "Ni", "Ni", "Ni", "Ni", "Ni", "Ni", "As", "As", "As", "As", "As", "As", "Ga", "Al", "Al", "Al", "Al", "Al", "Al", "As", "As", "As", "As", "As", "As", "Ga", "Ga", "Ga", "Ga", "Ga", "Ga", "As", "As", "As", "As", "As", "As", "Al", "Al", "Al", "Al", "Al", "Al", "As", "As", "As", "As", "As", "As", "Ga", "Ga", "Ga", "Ga", "Ga", "Ga", "As", "As", "As", "As", "As", "As", "Al", "Al", "Al", "Al", "Al", "Al", "As", "As", "As", "As", "As", "As", "Ga", "Ga", "Ga", "Ga", "Ga", "Ga", "As", "As", "As", "As", "As", "As", "Al", "Al", "Al", "Al", "Al", "Al", "As", "As", "As", "As", "As", "As", "Ga", "Ga", "Ga", "Ga", "Ga", "Ni", "Ga", "As", "As", "As", "As", "As", "As", "Ni", "Ni", "Ni", "Ni", "Ni", "Ni", "Ni", "Ni", "Ni", "Ni", "Ni", "Ni", "Ni", "Ni", "Ni", "Ni", "Ni", "Ni", "Ni", "Ni", "Ni", "Ni", "Ni", "Ni", "Ni", "Ni", "Ni", "Ni", "W", "W", "W", "W", "W", "W", "W", "Ni", "Ni", "Ni", "Ni", "Ni", "Ni", "Ni", "Ni", "Ni", "Ni", "Ni", "Ni", "Ni", "Ni", "Ni", "Ni", "Ni", "Ni", "Ni", "Ni", "Ni", "Ni", "Ni", "Ni", "Ni", "Ni", "Ni", "Ni", "W", "W", "W", "W", "W", "W", "W", "Ni", "Ni", "Ni", "Ni", "Ni", "Ni", "Ni", "Ni", "Ni", "Ni", "Ni", "Ni", "Ni", "Ni", "Ni", "Ni", "Ni", "Ni", "Ni", "Ni", "Ni", "Ni", "Ni", "Ni", "Ni", "Ni", "Ni", "Ni"], "cartesian_positions_angstrom": [[-8.36, -8.428, -15.62], [-4.35, -3.239, -15.587], [-4.344, -6.686, -15.604], [-8.368, -4.968, -15.596], [-4.338, -10.14, -15.578], [-8.352, -1.529, -15.561], [-8.377, -11.846, -15.588], [-10.768, -8.42, -14.786], [-2.746, -1.512, -14.746], [-6.747, -6.677, -14.779], [-6.748, -10.155, -14.764], [-6.759, -3.256, -14.735], [-2.739, -4.971, -14.739], [-10.773, -11.844, -14.697], [-9.182, -6.742, -14.002], [-5.153, -8.408, -14.003], [-1.173, -3.24, -13.968], [-5.164, -4.953, -13.984], [-5.142, -11.858, -13.95], [-5.213, -1.531, -13.961], [-9.199, -10.103, -13.991], [-7.462, -8.424, -13.245], [-7.573, -4.985, -13.192], [-7.559, -11.841, -13.188], [-3.507, -6.743, -13.188], [-3.539, -3.203, -13.161], [-3.491, -10.069, -13.112], [-7.525, -1.566, -13.079], [-5.928, -10.157, -12.249], [-5.91, -6.594, -12.194], [-2.004, -1.481, -12.17], [-1.887, -5.111, -12.16], [-10.013, -11.724, -12.041], [-10.061, -8.294, -11.777], [-6.062, -3.53, -11.802], [-8.21, -6.806, -11.859], [-4.162, -4.961, -11.85], [-4.411, -1.458, -11.8], [-4.346, -11.868, -11.697], [-8.462, -3.307, -11.747], [-4.445, -8.366, -11.729], [-8.263, -10.07, -11.786], [-10.174, -9.994, -10.09], [-10.129, -6.425, -10.076], [-6.101, -5.442, -10.06], [-5.996, -10.075, -9.961], [-1.841, -1.96, -9.911], [-5.872, -2.376, -9.81], [-8.102, -5.96, -8.6], [-4.094, -6.046, -8.595], [-8.079, -10.057, -8.569], [-4.027, -10.048, -8.492], [-7.904, -1.966, -8.454], [-3.854, -2.074, -8.44], [-8.012, -7.989, -7.161], [-4.056, -7.998, -7.102], [-8.023, -4.033, -7.082], [-3.933, -4.108, -7.07], [-7.969, -12.042, -7.095], [-11.991, -12.025, -7.039], [-10.036, -8.02, -5.713], [-1.967, -4.021, -5.635], [-6.046, -8.032, -5.674], [-5.988, -4.028, -5.686], [-9.978, -12.041, -5.661], [-5.986, -12.04, -5.657], [-10.037, -10.037, -4.256], [-2.007, -6.022, -4.256], [-6.022, -10.037, -4.256], [-6.022, -6.022, -4.256], [-6.022, -2.007, -4.256], [-2.007, -2.007, -4.256], [-8.029, -10.037, -2.844], [-8.029, -6.022, -2.844], [-4.015, -10.037, -2.844], [-4.015, -6.022, -2.844], [-4.015, -2.007, -2.844], [-8.029, -2.007, -2.844], [-8.029, -8.029, -1.422], [-8.029, -4.015, -1.422], [-4.015, -8.029, -1.422], [-4.015, -4.015, -1.422], [-8.029, -12.044, -1.422], [0.0, 0.0, -1.422], [-10.037, -8.029, 0.0], [-2.007, -4.015, 0.0], [-6.022, -8.029, 0.0], [-6.022, -4.015, 0.0], [-10.037, -12.044, 0.0], [-6.022, -12.044, 0.0], [-10.037, -10.037, 1.411], [-2.007, -6.022, 1.411], [-6.022, -10.037, 1.411], [-6.022, -6.022, 1.411], [-6.022, -2.007, 1.411], [-2.007, -2.007, 1.411], [-8.029, -10.037, 2.822], [-8.029, -6.022, 2.822], [-4.015, -10.037, 2.822], [-4.015, -6.022, 2.822], [-4.015, -2.007, 2.822], [-8.029, -2.007, 2.822], [-8.029, -8.029, 4.245], [-8.029, -4.015, 4.245], [-4.015, -8.029, 4.245], [-4.015, -4.015, 4.245], [-8.029, -12.044, 4.245], [0.0, 0.0, 4.245], [-10.054, -8.055, 5.66], [-1.983, -3.989, 5.678], [-6.011, -8.066, 5.676], [-6.041, -4.003, 5.658], [-10.061, -12.048, 5.663], [-5.99, -12.045, 5.675], [-6.053, -6.027, 7.028], [-2.035, -6.032, 7.03], [-6.078, -2.004, 7.09], [-10.132, -10.055, 7.102], [-1.855, -1.983, 7.125], [-5.92, -10.066, 7.135], [-3.973, -1.983, 8.336], [-8.04, -10.119, 8.378], [-4.053, -5.968, 8.439], [-8.066, -6.089, 8.452], [-3.991, -10.184, 8.709], [-7.946, -1.904, 8.742], [-8.188, -8.151, 9.798], [-4.202, -3.911, 9.794], [-4.19, -0.059, 9.809], [-4.162, -7.988, 9.877], [-8.171, -4.086, 9.924], [-7.767, -0.041, 10.264], [-6.223, -1.702, 11.447], [-2.082, -0.054, 11.462], [-10.21, -6.942, 11.543], [-2.253, -3.482, 11.545], [-6.259, -8.667, 11.546], [-6.185, -5.201, 11.548], [-10.264, -10.458, 11.571], [-0.609, -1.768, 12.035], [-4.601, -7.007, 12.027], [-4.617, -10.388, 12.046], [-8.664, -8.678, 12.035], [-8.611, -5.141, 12.039], [-4.649, -3.478, 12.04], [-4.597, -0.046, 12.08], [-3.043, -1.743, 12.922], [-7.033, -10.408, 12.93], [-7.056, -3.468, 12.932], [-7.067, -6.938, 12.942], [-3.041, -5.22, 12.941], [-3.038, -8.671, 12.965], [-7.082, -0.062, 12.976], [-5.414, -1.767, 13.777], [-1.396, -3.479, 13.78], [-9.421, -10.391, 13.792], [-9.422, -6.933, 13.777], [-1.401, -0.06, 13.788], [-5.413, -8.666, 13.785], [-5.413, -5.223, 13.772], [-3.822, -3.49, 14.533], [-7.835, -8.67, 14.539], [-3.815, -0.06, 14.539], [-7.832, -1.783, 14.539], [-7.829, -5.215, 14.537], [-3.816, -6.932, 14.544], [-3.821, -10.369, 14.557], [-6.227, -3.485, 15.373], [-6.229, -0.064, 15.387], [-6.231, -10.379, 15.389], [-2.214, -5.213, 15.381], [-2.216, -1.776, 15.386], [-10.241, -8.662, 15.387], [-6.23, -6.939, 15.381], [-4.621, -8.656, 16.188], [-8.635, -6.933, 16.179], [-4.622, -5.217, 16.177], [-0.602, -0.058, 16.186], [-8.634, -10.383, 16.197], [-8.634, -3.498, 16.183], [-4.615, -1.776, 16.202], [-7.044, -8.656, 17.005], [-3.024, -6.934, 17.006], [-7.039, -5.216, 17.0], [-3.024, -0.056, 17.011], [-11.056, -10.378, 17.01], [-3.027, -3.503, 17.006], [-7.044, -1.781, 17.009], [-5.427, -10.378, 17.813], [-9.438, -8.655, 17.813], [-5.426, -6.937, 17.807], [-1.415, -1.782, 17.812], [-5.422, -0.058, 17.82], [-9.44, -5.219, 17.81], [-5.425, -3.501, 17.808], [-7.85, -10.38, 18.63], [-3.836, -8.655, 18.624], [-7.851, -6.938, 18.622], [-3.833, -1.783, 18.629], [-7.852, -0.06, 18.62], [-3.836, -5.221, 18.626], [-7.852, -3.503, 18.622], [-2.234, -0.061, 19.448], [-10.262, -10.379, 19.444], [-6.248, -8.656, 19.447], [-2.233, -3.505, 19.451], [-6.248, -1.784, 19.442], [-10.263, -6.938, 19.449], [-6.248, -5.22, 19.444], [-4.646, -10.379, 20.263], [-8.661, -8.657, 20.266], [-4.646, -6.936, 20.267], [-0.632, -1.786, 20.261], [-4.645, -0.062, 20.266], [-8.659, -5.223, 20.266], [-4.644, -3.504, 20.264], [-7.072, -10.379, 21.077], [-3.058, -8.655, 21.079], [-7.072, -6.936, 21.082], [-3.052, -1.789, 21.084], [-7.073, -0.064, 21.067], [-3.055, -5.222, 21.09], [-7.073, -3.507, 21.074], [-1.441, -0.063, 21.88], [-9.47, -10.381, 21.878], [-5.454, -8.654, 21.886], [-1.441, -3.511, 21.895], [-5.452, -1.795, 21.878], [-9.472, -6.937, 21.894], [-5.459, -5.215, 21.889], [-3.856, -0.068, 22.702], [-3.862, -10.38, 22.696], [-7.876, -8.654, 22.702], [-3.855, -3.511, 22.72], [-7.886, -1.794, 22.684], [-3.865, -6.93, 22.718], [-7.885, -5.22, 22.719]]}}, {"contact_face": "(001)", "contact_strains_percent": [-0.1, -0.1], "area_angstrom2": 64.5, "formula": "Al16As32Ga16Ni60W12", "electron_barrier_eV": 1.0, "hole_barrier_eV": 0.74, "interface_energy_J_per_m2": 1.08, "rough_electron_barriers_at_the_semiconductors_upper_and_lower_faces_from_the_field_in_its_middle_eV": [0.93, 1.07], "k_mesh": [4, 4, 1], "largest_force_eV_per_angstrom": 0.069, "relaxation_settled": true, "thickest_mixed_layer_angstrom": 0.5, "contact_atoms": 72, "contact_atoms_over_3.6_angstrom_from_the_semiconductors": 35, "structure_from_the_learned_potential": {"lattice_angstrom": [[8.029, 0.0, 0.0], [0.0, 8.029, 0.0], [-2.252, 1.132, 34.593]], "species": ["W", "Ni", "Ni", "Ni", "Ni", "W", "Ni", "Ni", "Ni", "Ni", "As", "As", "Ni", "Ni", "Ni", "Ni", "Ni", "Ni", "As", "As", "Al", "Al", "Al", "Al", "As", "As", "As", "As", "Ga", "Ga", "Ga", "Ga", "As", "As", "As", "As", "Al", "Al", "Al", "Al", "As", "As", "As", "As", "Ga", "Ga", "Ga", "Ga", "As", "As", "As", "As", "Al", "Al", "Al", "Al", "As", "As", "As", "As", "Ga", "Ga", "Ga", "Ga", "As", "As", "As", "As", "Al", "Al", "Al", "Al", "As", "As", "As", "As", "Ni", "Ni", "Ga", "Ga", "Ni", "Ni", "Ni", "Ni", "Ga", "Ga", "Ni", "Ni", "Ni", "Ni", "Ni", "Ni", "W", "W", "Ni", "Ni", "W", "W", "Ni", "Ni", "Ni", "Ni", "Ni", "Ni", "Ni", "Ni", "W", "W", "Ni", "Ni", "Ni", "Ni", "Ni", "Ni", "Ni", "Ni", "W", "W", "Ni", "Ni", "Ni", "Ni", "Ni", "Ni", "Ni", "Ni", "W", "W", "Ni", "Ni", "Ni", "Ni", "Ni", "Ni", "Ni", "Ni"], "cartesian_positions_angstrom": [[4.343, 3.392, -13.66], [2.74, 0.291, -13.626], [1.193, 5.062, -13.63], [5.208, 1.046, -13.63], [6.753, 4.307, -13.625], [0.331, 7.409, -13.658], [7.638, 1.75, -13.576], [3.626, 5.763, -13.573], [1.978, 2.617, -13.564], [5.994, 6.634, -13.564], [0.284, 3.58, -12.047], [4.299, 7.597, -12.044], [2.162, 6.615, -11.956], [6.176, 2.601, -11.955], [3.81, 1.922, -11.69], [7.825, 5.936, -11.69], [2.525, 4.124, -11.628], [6.541, 0.11, -11.628], [4.847, 4.377, -11.368], [0.832, 0.356, -11.362], [1.968, 2.371, -10.041], [5.983, 6.386, -10.041], [2.058, 5.666, -9.847], [6.074, 1.652, -9.847], [3.978, 1.931, -8.579], [7.992, 5.945, -8.578], [0.035, 2.081, -8.474], [4.05, 6.096, -8.474], [4.054, 4.008, -7.158], [0.039, 8.023, -7.157], [3.983, 0.011, -7.031], [7.997, 4.025, -7.03], [6.052, 0.005, -5.691], [5.995, 4.01, -5.647], [1.981, -0.005, -5.647], [2.038, 4.02, -5.692], [6.022, 6.022, -4.256], [6.022, 2.007, -4.256], [2.007, 6.022, -4.256], [2.007, 2.007, -4.256], [0.0, 6.022, -2.844], [0.0, 2.007, -2.844], [4.015, 6.022, -2.844], [4.015, 2.007, -2.844], [0.0, 0.0, -1.422], [0.0, 4.015, -1.422], [4.015, 0.0, -1.422], [4.015, 4.015, -1.422], [6.022, 0.0, 0.0], [6.022, 4.015, 0.0], [2.007, 0.0, 0.0], [2.007, 4.015, 0.0], [6.022, 6.022, 1.411], [6.022, 2.007, 1.411], [2.007, 6.022, 1.411], [2.007, 2.007, 1.411], [0.0, 6.022, 2.822], [0.0, 2.007, 2.822], [4.015, 6.022, 2.822], [4.015, 2.007, 2.822], [0.0, 0.0, 4.245], [0.0, 4.015, 4.245], [4.015, 0.0, 4.245], [4.015, 4.015, 4.245], [6.052, 0.022, 5.662], [5.994, 4.017, 5.693], [1.971, -0.011, 5.699], [2.031, 3.96, 5.66], [1.961, 5.957, 7.045], [6.031, 6.058, 7.065], [6.032, 2.005, 7.111], [2.048, 1.996, 7.142], [3.972, 6.415, 8.325], [0.002, 2.219, 8.479], [8.027, 5.56, 8.523], [4.071, 1.745, 8.609], [3.774, 7.934, 10.149], [7.815, 3.833, 10.18], [1.238, 7.122, 10.26], [4.574, 5.282, 10.328], [5.35, 2.866, 10.396], [6.942, 6.237, 10.444], [2.84, 2.253, 10.458], [0.416, 1.334, 10.505], [6.168, 0.512, 10.575], [2.037, 4.447, 10.65], [2.918, 6.249, 12.03], [5.311, 6.918, 12.148], [4.507, 1.349, 12.163], [3.783, 3.762, 12.168], [6.948, 2.193, 12.187], [0.492, 5.391, 12.192], [6.213, 4.52, 12.213], [2.156, 0.6, 12.23], [1.261, 2.918, 12.243], [7.779, 7.756, 12.243], [6.124, 0.546, 13.938], [2.145, 4.585, 13.926], [4.529, 5.366, 13.908], [0.502, 1.346, 13.963], [5.33, 2.945, 13.94], [1.335, 6.956, 13.932], [7.766, 3.75, 13.971], [3.748, 7.744, 13.914], [6.946, 6.179, 13.942], [2.947, 2.175, 13.945], [6.134, 4.566, 15.712], [2.131, 0.542, 15.708], [4.522, 1.344, 15.702], [0.518, 5.367, 15.703], [5.333, 6.957, 15.702], [1.334, 2.951, 15.702], [7.756, 7.762, 15.702], [3.746, 3.758, 15.699], [6.94, 2.16, 15.707], [2.94, 6.177, 15.699], [6.148, 0.543, 17.46], [2.133, 4.561, 17.461], [4.522, 5.361, 17.467], [0.512, 1.344, 17.459], [5.334, 2.944, 17.464], [1.322, 6.959, 17.462], [7.755, 3.756, 17.461], [3.742, 7.769, 17.467], [6.946, 6.176, 17.47], [2.931, 2.162, 17.469], [6.144, 4.546, 19.224], [2.129, 0.533, 19.224], [4.525, 1.359, 19.226], [0.509, 5.374, 19.227], [5.321, 6.954, 19.213], [1.304, 2.94, 19.21], [7.772, 7.766, 19.245], [3.756, 3.751, 19.246], [6.951, 2.162, 19.229], [2.935, 6.179, 19.232]]}, "structure_relaxed_in_r2scan": {"lattice_angstrom": [[8.029, 0.0, 0.0], [0.0, 8.029, 0.0], [-2.264, 1.145, 34.598]], "species": ["W", "Ni", "Ni", "Ni", "Ni", "W", "Ni", "Ni", "Ni", "Ni", "As", "As", "Ni", "Ni", "Ni", "Ni", "Ni", "Ni", "As", "As", "Al", "Al", "Al", "Al", "As", "As", "As", "As", "Ga", "Ga", "Ga", "Ga", "As", "As", "As", "As", "Al", "Al", "Al", "Al", "As", "As", "As", "As", "Ga", "Ga", "Ga", "Ga", "As", "As", "As", "As", "Al", "Al", "Al", "Al", "As", "As", "As", "As", "Ga", "Ga", "Ga", "Ga", "As", "As", "As", "As", "Al", "Al", "Al", "Al", "As", "As", "As", "As", "Ni", "Ni", "Ga", "Ga", "Ni", "Ni", "Ni", "Ni", "Ga", "Ga", "Ni", "Ni", "Ni", "Ni", "Ni", "Ni", "W", "W", "Ni", "Ni", "W", "W", "Ni", "Ni", "Ni", "Ni", "Ni", "Ni", "Ni", "Ni", "W", "W", "Ni", "Ni", "Ni", "Ni", "Ni", "Ni", "Ni", "Ni", "W", "W", "Ni", "Ni", "Ni", "Ni", "Ni", "Ni", "Ni", "Ni", "W", "W", "Ni", "Ni", "Ni", "Ni", "Ni", "Ni", "Ni", "Ni"], "cartesian_positions_angstrom": [[4.352, 3.356, -13.684], [2.739, 0.303, -13.629], [1.219, 5.054, -13.644], [5.231, 1.039, -13.644], [6.753, 4.318, -13.629], [0.341, 7.372, -13.684], [7.654, 1.727, -13.583], [3.641, 5.742, -13.58], [1.987, 2.616, -13.572], [6.004, 6.633, -13.573], [0.29, 3.583, -12.073], [4.306, 7.599, -12.07], [2.184, 6.616, -11.959], [6.197, 2.601, -11.96], [3.854, 1.941, -11.675], [7.869, 5.954, -11.676], [2.532, 4.131, -11.634], [6.549, 0.116, -11.633], [4.852, 4.412, -11.439], [0.839, 0.395, -11.435], [1.958, 2.364, -10.076], [5.974, 6.378, -10.076], [2.041, 5.658, -9.85], [6.056, 1.644, -9.85], [3.966, 1.929, -8.57], [7.981, 5.944, -8.569], [0.038, 2.082, -8.483], [4.053, 6.095, -8.484], [4.046, 4.01, -7.165], [0.032, 8.025, -7.165], [3.976, 0.007, -7.03], [7.99, 4.022, -7.029], [6.047, 0.006, -5.695], [5.986, 4.009, -5.65], [1.971, -0.006, -5.65], [2.033, 4.021, -5.695], [6.022, 6.022, -4.256], [6.022, 2.007, -4.256], [2.007, 6.022, -4.256], [2.007, 2.007, -4.256], [0.0, 6.022, -2.844], [0.0, 2.007, -2.844], [4.015, 6.022, -2.844], [4.015, 2.007, -2.844], [0.0, 0.0, -1.422], [0.0, 4.015, -1.422], [4.015, 0.0, -1.422], [4.015, 4.015, -1.422], [6.022, 0.0, 0.0], [6.022, 4.015, 0.0], [2.007, 0.0, 0.0], [2.007, 4.015, 0.0], [6.022, 6.022, 1.411], [6.022, 2.007, 1.411], [2.007, 6.022, 1.411], [2.007, 2.007, 1.411], [0.0, 6.022, 2.822], [0.0, 2.007, 2.822], [4.015, 6.022, 2.822], [4.015, 2.007, 2.822], [0.0, 0.0, 4.245], [0.0, 4.015, 4.245], [4.015, 0.0, 4.245], [4.015, 4.015, 4.245], [6.054, 0.034, 5.665], [5.997, 4.019, 5.682], [1.973, -0.002, 5.686], [2.032, 3.978, 5.655], [1.975, 5.975, 7.056], [6.047, 6.058, 7.066], [6.023, 2.022, 7.134], [2.055, 2.007, 7.132], [3.995, 6.384, 8.328], [0.018, 2.216, 8.475], [8.039, 5.579, 8.537], [4.046, 1.74, 8.619], [3.747, 7.943, 10.128], [7.82, 3.832, 10.162], [1.218, 7.134, 10.257], [4.57, 5.254, 10.322], [5.37, 2.861, 10.387], [6.938, 6.225, 10.466], [2.851, 2.235, 10.503], [0.384, 1.34, 10.512], [6.157, 0.49, 10.599], [2.037, 4.438, 10.638], [2.902, 6.245, 12.013], [5.294, 6.91, 12.159], [4.521, 1.355, 12.176], [3.773, 3.762, 12.18], [6.944, 2.193, 12.209], [0.496, 5.386, 12.194], [6.205, 4.522, 12.215], [2.153, 0.599, 12.235], [1.251, 2.92, 12.252], [7.784, 7.748, 12.27], [6.123, 0.539, 13.935], [2.143, 4.583, 13.918], [4.536, 5.37, 13.913], [0.509, 1.346, 13.969], [5.324, 2.95, 13.94], [1.345, 6.954, 13.925], [7.758, 3.749, 13.97], [3.74, 7.741, 13.917], [6.949, 6.166, 13.938], [2.951, 2.158, 13.937], [6.129, 4.565, 15.706], [2.129, 0.538, 15.702], [4.528, 1.349, 15.704], [0.526, 5.372, 15.702], [5.335, 6.964, 15.701], [1.335, 2.961, 15.697], [7.746, 7.761, 15.699], [3.736, 3.756, 15.698], [6.944, 2.149, 15.705], [2.948, 6.166, 15.702], [6.145, 0.547, 17.456], [2.13, 4.563, 17.456], [4.533, 5.363, 17.466], [0.525, 1.347, 17.452], [5.334, 2.958, 17.461], [1.324, 6.972, 17.461], [7.742, 3.757, 17.452], [3.73, 7.769, 17.461], [6.941, 6.171, 17.464], [2.928, 2.157, 17.462], [6.153, 4.543, 19.228], [2.136, 0.532, 19.228], [4.532, 1.364, 19.219], [0.518, 5.379, 19.217], [5.31, 6.958, 19.199], [1.291, 2.944, 19.197], [7.768, 7.773, 19.243], [3.751, 3.757, 19.245], [6.95, 2.154, 19.221], [2.934, 6.171, 19.225]]}}, {"contact_face": "(100)", "contact_strains_percent": [-0.1, -3.1], "area_angstrom2": 96.7, "formula": "Al23As54Ga25Ni97W20", "electron_barrier_eV": 1.02, "hole_barrier_eV": 0.72, "interface_energy_J_per_m2": 0.97, "k_mesh": [6, 2, 1], "largest_force_eV_per_angstrom": 0.051, "relaxation_settled": true, "thickest_mixed_layer_angstrom": 0.7, "contact_atoms": 117, "contact_atoms_over_3.6_angstrom_from_the_semiconductors": 66, "structure_from_the_learned_potential": {"lattice_angstrom": [[4.015, 4.015, 0.0], [-12.044, 12.044, 0.0], [0.205, -1.522, 37.017]], "species": ["Ni", "Ni", "Ni", "Ni", "Ni", "W", "W", "W", "W", "W", "Ni", "Ni", "Ni", "Ni", "Ni", "Ni", "Ni", "Ni", "Ni", "Ni", "Ni", "Ni", "Ni", "Ni", "As", "Ni", "Ni", "Ni", "Ni", "As", "As", "As", "As", "Ni", "Al", "Al", "Al", "As", "Al", "Al", "As", "As", "As", "As", "As", "As", "Ga", "Ga", "Ga", "Ga", "Ga", "Ga", "As", "As", "As", "As", "As", "As", "Al", "Al", "Al", "Al", "Al", "Al", "As", "As", "As", "As", "As", "As", "Ga", "Ga", "Ga", "Ga", "Ga", "Ga", "As", "As", "As", "As", "As", "As", "Al", "Al", "Al", "Al", "Al", "Al", "As", "As", "As", "As", "As", "As", "Ga", "Ga", "Ga", "Ga", "Ga", "Ga", "As", "As", "As", "As", "As", "As", "Al", "Al", "Al", "Al", "Al", "Al", "As", "As", "As", "As", "As", "As", "Ga", "Ga", "Ga", "Ga", "Ga", "Ga", "As", "As", "As", "As", "As", "Ni", "Ga", "As", "Ni", "Ni", "Ni", "Ni", "Ni", "Ni", "Ni", "Ni", "Ni", "Ni", "Ni", "Ni", "Ni", "Ni", "Ni", "Ni", "Ni", "W", "W", "W", "W", "W", "Ni", "Ni", "Ni", "Ni", "Ni", "Ni", "Ni", "Ni", "Ni", "Ni", "Ni", "Ni", "Ni", "Ni", "Ni", "Ni", "Ni", "Ni", "Ni", "Ni", "W", "W", "W", "W", "W", "Ni", "Ni", "Ni", "Ni", "Ni", "Ni", "Ni", "Ni", "Ni", "Ni", "Ni", "Ni", "Ni", "Ni", "Ni", "Ni", "Ni", "Ni", "Ni", "Ni", "W", "W", "W", "W", "W", "Ni", "Ni", "Ni", "Ni", "Ni", "Ni", "Ni", "Ni", "Ni", "Ni", "Ni", "Ni", "Ni", "Ni", "Ni"], "cartesian_positions_angstrom": [[-5.076, 11.289, -14.662], [-0.309, 6.466, -14.58], [-7.525, 13.726, -14.618], [-2.653, 8.843, -14.588], [2.064, 4.095, -14.522], [-4.283, 4.896, -14.007], [-6.653, 7.286, -14.037], [-9.073, 9.707, -14.043], [-1.913, 2.482, -13.955], [-11.556, 12.13, -13.973], [-9.122, 12.096, -13.511], [-6.68, 9.678, -13.502], [-4.24, 7.26, -13.422], [0.476, 2.464, -13.369], [-1.915, 4.915, -13.322], [-6.658, 12.12, -13.022], [-4.243, 9.717, -12.986], [-9.115, 14.547, -12.887], [0.454, 5.016, -12.751], [-1.77, 7.259, -12.744], [-6.692, 14.46, -12.318], [-1.897, 9.731, -12.261], [-4.206, 12.141, -12.29], [2.928, 4.858, -12.083], [0.502, 7.513, -11.94], [-8.272, 10.522, -11.673], [-10.566, 12.781, -11.601], [-1.119, 3.321, -11.569], [-5.793, 8.132, -11.621], [-5.8, 10.619, -11.55], [-8.202, 12.905, -11.47], [1.264, 3.29, -11.346], [-3.402, 8.222, -11.365], [-3.564, 5.895, -11.304], [-1.228, 5.61, -10.878], [-10.258, 10.874, -10.039], [-6.044, 6.446, -9.938], [-1.6, 1.884, -9.865], [-10.131, 13.734, -9.506], [-6.081, 9.293, -9.542], [-3.874, 5.975, -8.809], [0.131, 5.983, -8.735], [-8.207, 10.085, -8.639], [-8.002, 14.155, -8.415], [-3.998, 10.031, -8.461], [0.005, 1.994, -8.098], [-4.001, 4.041, -7.3], [-3.911, 7.938, -7.189], [-7.973, 12.037, -7.14], [-4.078, 12.056, -7.091], [-0.037, 4.175, -7.048], [-8.075, 15.988, -6.841], [-6.04, 12.043, -5.649], [-9.973, 12.042, -5.645], [-1.936, 8.005, -5.728], [-5.988, 8.029, -5.74], [1.924, 4.017, -5.586], [-2.07, 4.042, -5.707], [-6.022, 10.037, -4.256], [-10.037, 10.037, -4.256], [-2.007, 6.022, -4.256], [-6.022, 6.022, -4.256], [2.007, 2.007, -4.256], [-2.007, 2.007, -4.256], [-4.015, 10.037, -2.844], [-8.029, 10.037, -2.844], [0.0, 6.022, -2.844], [-4.015, 6.022, -2.844], [-8.029, 14.051, -2.844], [0.0, 2.007, -2.844], [-8.029, 8.029, -1.422], [-8.029, 12.044, -1.422], [-4.015, 4.015, -1.422], [-4.015, 8.029, -1.422], [0.0, 0.0, -1.422], [0.0, 4.015, -1.422], [-6.022, 12.044, 0.0], [-10.037, 12.044, 0.0], [-2.007, 8.029, 0.0], [-6.022, 8.029, 0.0], [2.007, 4.015, 0.0], [-2.007, 4.015, 0.0], [-6.022, 10.037, 1.411], [-10.037, 10.037, 1.411], [-2.007, 6.022, 1.411], [-6.022, 6.022, 1.411], [2.007, 2.007, 1.411], [-2.007, 2.007, 1.411], [-4.015, 10.037, 2.822], [-8.029, 10.037, 2.822], [0.0, 6.022, 2.822], [-4.015, 6.022, 2.822], [-8.029, 14.051, 2.822], [0.0, 2.007, 2.822], [-8.029, 8.029, 4.245], [-8.029, 12.044, 4.245], [-4.015, 4.015, 4.245], [-4.015, 8.029, 4.245], [0.0, 0.0, 4.245], [0.0, 4.015, 4.245], [-6.02, 12.089, 5.649], [-10.045, 12.017, 5.673], [-1.998, 8.023, 5.68], [-6.017, 7.994, 5.726], [2.023, 3.982, 5.629], [-2.029, 4.042, 5.704], [-6.009, 10.097, 7.018], [1.994, 5.972, 7.012], [-10.018, 14.034, 7.037], [-6.067, 14.051, 7.122], [-2.031, 6.072, 7.151], [-5.979, 5.945, 7.171], [0.004, 2.075, 8.378], [-8.011, 10.171, 8.449], [-4.054, 10.029, 8.492], [0.036, 5.904, 8.484], [-8.094, 13.974, 8.567], [-3.995, 6.081, 8.699], [-7.475, 8.117, 9.62], [-3.125, 3.903, 9.632], [3.858, 4.118, 9.782], [-0.37, 3.94, 10.015], [-4.745, 8.241, 10.134], [-8.187, 11.958, 10.216], [2.122, 4.961, 11.491], [-2.616, 9.714, 11.643], [-4.922, 12.136, 11.691], [-7.23, 14.479, 11.721], [-0.257, 7.242, 11.742], [-1.872, 3.362, 11.752], [-3.986, 5.908, 11.879], [1.14, 1.378, 11.8], [-6.499, 8.097, 11.833], [-8.914, 10.494, 11.988], [0.585, 3.515, 12.333], [-8.768, 12.908, 12.436], [-4.101, 8.195, 12.513], [-6.514, 10.572, 12.515], [-1.711, 5.714, 12.573], [3.066, 3.332, 13.048], [-1.721, 8.189, 13.212], [-4.104, 10.579, 13.225], [0.736, 5.782, 13.224], [-6.459, 12.962, 13.281], [-0.79, 1.73, 13.509], [-5.664, 6.586, 13.734], [-10.534, 11.48, 13.694], [-3.299, 4.206, 13.726], [-8.044, 8.977, 13.746], [-5.685, 8.992, 14.307], [-0.877, 4.132, 14.281], [-8.089, 11.377, 14.316], [1.57, 1.82, 14.334], [-3.255, 6.61, 14.401], [-8.081, 13.854, 14.855], [1.572, 4.2, 14.844], [-3.26, 9.024, 14.908], [-0.833, 6.59, 14.902], [-5.66, 11.404, 14.935], [-4.864, 4.992, 15.492], [-7.276, 7.402, 15.508], [-9.692, 9.821, 15.482], [-0.061, 0.204, 15.436], [-2.429, 2.559, 15.449], [-2.452, 4.949, 16.042], [-4.887, 7.391, 16.072], [-7.293, 9.797, 16.062], [-9.711, 12.218, 16.023], [-0.06, 2.567, 16.025], [-2.467, 7.367, 16.629], [-4.89, 9.783, 16.633], [-7.318, 12.215, 16.608], [2.337, 2.572, 16.611], [-0.056, 4.95, 16.59], [-2.464, 9.792, 17.23], [-4.893, 12.216, 17.229], [-7.301, 14.637, 17.205], [2.353, 4.974, 17.208], [-0.038, 7.369, 17.208], [-4.047, 5.774, 17.795], [-6.48, 8.204, 17.808], [-8.902, 10.631, 17.798], [0.746, 0.987, 17.798], [-1.642, 3.368, 17.795], [-4.062, 8.182, 18.36], [-6.496, 10.617, 18.36], [-8.909, 13.033, 18.364], [0.746, 3.375, 18.361], [-1.64, 5.763, 18.351], [-1.65, 8.163, 18.952], [-4.08, 10.592, 18.962], [-6.516, 13.024, 18.962], [3.129, 3.373, 18.97], [0.746, 5.759, 18.96], [-5.677, 6.556, 19.509], [-8.117, 8.992, 19.515], [-10.543, 11.408, 19.529], [-0.885, 1.747, 19.533], [-3.268, 4.139, 19.517], [-5.676, 8.986, 20.082], [-8.119, 11.42, 20.101], [1.518, 1.776, 20.133], [-0.86, 4.158, 20.116], [-3.249, 6.558, 20.091], [-3.235, 8.976, 20.689], [-5.682, 11.421, 20.684], [-8.118, 13.847, 20.73], [1.544, 4.182, 20.737], [-0.837, 6.576, 20.704], [-7.272, 7.373, 21.234], [-9.725, 9.81, 21.258], [-0.097, 0.182, 21.317], [-2.472, 2.554, 21.291], [-4.852, 4.961, 21.25], [-4.859, 7.35, 21.807], [-7.301, 9.783, 21.789], [-9.747, 12.21, 21.854], [-0.112, 2.56, 21.902], [-2.468, 4.937, 21.858]]}, "structure_relaxed_in_r2scan": {"lattice_angstrom": [[4.015, 4.015, 0.0], [-12.044, 12.044, 0.0], [0.187, -1.535, 37.021]], "species": ["Ni", "Ni", "Ni", "Ni", "Ni", "W", "W", "W", "W", "W", "Ni", "Ni", "Ni", "Ni", "Ni", "Ni", "Ni", "Ni", "Ni", "Ni", "Ni", "Ni", "Ni", "Ni", "As", "Ni", "Ni", "Ni", "Ni", "As", "As", "As", "As", "Ni", "Al", "Al", "Al", "As", "Al", "Al", "As", "As", "As", "As", "As", "As", "Ga", "Ga", "Ga", "Ga", "Ga", "Ga", "As", "As", "As", "As", "As", "As", "Al", "Al", "Al", "Al", "Al", "Al", "As", "As", "As", "As", "As", "As", "Ga", "Ga", "Ga", "Ga", "Ga", "Ga", "As", "As", "As", "As", "As", "As", "Al", "Al", "Al", "Al", "Al", "Al", "As", "As", "As", "As", "As", "As", "Ga", "Ga", "Ga", "Ga", "Ga", "Ga", "As", "As", "As", "As", "As", "As", "Al", "Al", "Al", "Al", "Al", "Al", "As", "As", "As", "As", "As", "As", "Ga", "Ga", "Ga", "Ga", "Ga", "Ga", "As", "As", "As", "As", "As", "Ni", "Ga", "As", "Ni", "Ni", "Ni", "Ni", "Ni", "Ni", "Ni", "Ni", "Ni", "Ni", "Ni", "Ni", "Ni", "Ni", "Ni", "Ni", "Ni", "W", "W", "W", "W", "W", "Ni", "Ni", "Ni", "Ni", "Ni", "Ni", "Ni", "Ni", "Ni", "Ni", "Ni", "Ni", "Ni", "Ni", "Ni", "Ni", "Ni", "Ni", "Ni", "Ni", "W", "W", "W", "W", "W", "Ni", "Ni", "Ni", "Ni", "Ni", "Ni", "Ni", "Ni", "Ni", "Ni", "Ni", "Ni", "Ni", "Ni", "Ni", "Ni", "Ni", "Ni", "Ni", "Ni", "W", "W", "W", "W", "W", "Ni", "Ni", "Ni", "Ni", "Ni", "Ni", "Ni", "Ni", "Ni", "Ni", "Ni", "Ni", "Ni", "Ni", "Ni"], "cartesian_positions_angstrom": [[-5.064, 11.284, -14.651], [-0.302, 6.474, -14.578], [-7.521, 13.723, -14.612], [-2.644, 8.836, -14.571], [2.082, 4.091, -14.52], [-4.277, 4.901, -14.013], [-6.635, 7.289, -14.027], [-9.059, 9.713, -14.044], [-1.894, 2.476, -13.977], [-11.529, 12.133, -13.97], [-9.113, 12.096, -13.521], [-6.673, 9.671, -13.521], [-4.222, 7.249, -13.417], [0.483, 2.474, -13.387], [-1.913, 4.91, -13.332], [-6.645, 12.126, -13.023], [-4.236, 9.704, -12.988], [-9.106, 14.533, -12.904], [0.473, 5.058, -12.742], [-1.745, 7.264, -12.729], [-6.684, 14.458, -12.321], [-1.894, 9.724, -12.256], [-4.191, 12.125, -12.3], [2.944, 4.865, -12.114], [0.517, 7.493, -11.953], [-8.258, 10.513, -11.717], [-10.586, 12.785, -11.613], [-1.1, 3.309, -11.577], [-5.793, 8.122, -11.618], [-5.799, 10.617, -11.558], [-8.199, 12.896, -11.451], [1.285, 3.292, -11.367], [-3.408, 8.204, -11.351], [-3.574, 5.863, -11.293], [-1.231, 5.583, -10.871], [-10.257, 10.865, -10.052], [-6.097, 6.462, -9.937], [-1.608, 1.881, -9.876], [-10.128, 13.745, -9.513], [-6.08, 9.315, -9.542], [-3.924, 5.98, -8.816], [0.122, 5.998, -8.733], [-8.219, 10.067, -8.622], [-8.006, 14.156, -8.412], [-4.015, 10.036, -8.43], [0.003, 1.987, -8.097], [-4.007, 4.057, -7.294], [-3.914, 7.938, -7.182], [-7.98, 12.035, -7.144], [-4.095, 12.06, -7.073], [-0.038, 4.173, -7.059], [-8.069, 15.983, -6.838], [-6.053, 12.044, -5.635], [-9.968, 12.041, -5.637], [-1.94, 8.002, -5.717], [-5.994, 8.029, -5.733], [1.922, 4.019, -5.586], [-2.074, 4.043, -5.706], [-6.022, 10.037, -4.256], [-10.037, 10.037, -4.256], [-2.007, 6.022, -4.256], [-6.022, 6.022, -4.256], [2.007, 2.007, -4.256], [-2.007, 2.007, -4.256], [-4.015, 10.037, -2.844], [-8.029, 10.037, -2.844], [0.0, 6.022, -2.844], [-4.015, 6.022, -2.844], [-8.029, 14.051, -2.844], [0.0, 2.007, -2.844], [-8.029, 8.029, -1.422], [-8.029, 12.044, -1.422], [-4.015, 4.015, -1.422], [-4.015, 8.029, -1.422], [0.0, 0.0, -1.422], [0.0, 4.015, -1.422], [-6.022, 12.044, 0.0], [-10.037, 12.044, 0.0], [-2.007, 8.029, 0.0], [-6.022, 8.029, 0.0], [2.007, 4.015, 0.0], [-2.007, 4.015, 0.0], [-6.022, 10.037, 1.411], [-10.037, 10.037, 1.411], [-2.007, 6.022, 1.411], [-6.022, 6.022, 1.411], [2.007, 2.007, 1.411], [-2.007, 2.007, 1.411], [-4.015, 10.037, 2.822], [-8.029, 10.037, 2.822], [0.0, 6.022, 2.822], [-4.015, 6.022, 2.822], [-8.029, 14.051, 2.822], [0.0, 2.007, 2.822], [-8.029, 8.029, 4.245], [-8.029, 12.044, 4.245], [-4.015, 4.015, 4.245], [-4.015, 8.029, 4.245], [0.0, 0.0, 4.245], [0.0, 4.015, 4.245], [-6.022, 12.09, 5.643], [-10.047, 12.021, 5.659], [-1.999, 8.032, 5.656], [-6.021, 7.994, 5.714], [2.022, 3.986, 5.627], [-2.028, 4.047, 5.696], [-6.006, 10.093, 7.019], [1.987, 5.98, 7.016], [-10.014, 14.03, 7.034], [-6.064, 14.058, 7.112], [-2.025, 6.09, 7.141], [-5.982, 5.944, 7.163], [0.006, 2.089, 8.378], [-8.015, 10.161, 8.437], [-4.05, 10.017, 8.488], [0.03, 5.931, 8.481], [-8.09, 13.966, 8.572], [-3.996, 6.107, 8.665], [-7.467, 8.1, 9.619], [-3.106, 3.94, 9.628], [3.861, 4.122, 9.769], [-0.39, 3.966, 10.008], [-4.742, 8.218, 10.121], [-8.181, 11.932, 10.227], [2.122, 4.956, 11.488], [-2.595, 9.721, 11.65], [-4.915, 12.151, 11.698], [-7.217, 14.469, 11.723], [-0.243, 7.257, 11.751], [-1.856, 3.365, 11.764], [-4.007, 5.898, 11.878], [1.111, 1.316, 11.848], [-6.481, 8.118, 11.832], [-8.912, 10.5, 11.989], [0.605, 3.488, 12.321], [-8.766, 12.915, 12.438], [-4.081, 8.174, 12.513], [-6.514, 10.596, 12.525], [-1.723, 5.738, 12.579], [3.045, 3.304, 13.037], [-1.714, 8.184, 13.22], [-4.098, 10.578, 13.208], [0.734, 5.768, 13.215], [-6.457, 12.971, 13.29], [-0.768, 1.702, 13.497], [-5.67, 6.588, 13.75], [-10.545, 11.503, 13.679], [-3.28, 4.2, 13.736], [-8.03, 8.988, 13.745], [-5.677, 8.989, 14.295], [-0.872, 4.121, 14.265], [-8.092, 11.375, 14.317], [1.58, 1.831, 14.382], [-3.263, 6.595, 14.399], [-8.071, 13.853, 14.86], [1.58, 4.209, 14.838], [-3.258, 9.018, 14.894], [-0.826, 6.574, 14.891], [-5.652, 11.402, 14.912], [-4.859, 4.981, 15.495], [-7.275, 7.397, 15.51], [-9.684, 9.828, 15.491], [-0.057, 0.198, 15.446], [-2.42, 2.561, 15.459], [-2.439, 4.944, 16.036], [-4.884, 7.395, 16.065], [-7.28, 9.798, 16.051], [-9.697, 12.218, 16.029], [-0.062, 2.575, 16.025], [-2.454, 7.372, 16.616], [-4.876, 9.79, 16.633], [-7.299, 12.22, 16.608], [2.351, 2.58, 16.616], [-0.039, 4.957, 16.587], [-2.463, 9.795, 17.227], [-4.885, 12.209, 17.221], [-7.29, 14.632, 17.216], [2.356, 4.977, 17.215], [-0.038, 7.365, 17.207], [-4.046, 5.767, 17.782], [-6.478, 8.2, 17.801], [-8.895, 10.616, 17.794], [0.746, 0.981, 17.793], [-1.647, 3.365, 17.794], [-4.067, 8.168, 18.355], [-6.495, 10.605, 18.361], [-8.912, 13.019, 18.367], [0.738, 3.366, 18.367], [-1.644, 5.755, 18.35], [-1.644, 8.168, 18.945], [-4.074, 10.591, 18.957], [-6.5, 13.023, 18.96], [3.139, 3.377, 18.97], [0.754, 5.769, 18.96], [-5.674, 6.554, 19.513], [-8.108, 8.988, 19.521], [-10.535, 11.404, 19.538], [-0.88, 1.743, 19.542], [-3.269, 4.143, 19.519], [-5.674, 8.976, 20.084], [-8.119, 11.411, 20.094], [1.521, 1.77, 20.129], [-0.865, 4.15, 20.114], [-3.253, 6.554, 20.083], [-3.244, 8.955, 20.686], [-5.691, 11.401, 20.681], [-8.123, 13.826, 20.719], [1.531, 4.171, 20.725], [-0.85, 6.563, 20.699], [-7.28, 7.352, 21.239], [-9.73, 9.793, 21.261], [-0.105, 0.163, 21.325], [-2.478, 2.55, 21.295], [-4.861, 4.944, 21.263], [-4.852, 7.343, 21.81], [-7.292, 9.782, 21.79], [-9.74, 12.203, 21.846], [-0.112, 2.558, 21.894], [-2.476, 4.935, 21.851]]}}], "notes_on_the_results": {"notes": ["in cells 1 and 3 the two interfaces together are rich in the semiconductor's anions, as the search could choose among a face's endings and add atoms; a real contact with fewer to draw on could have another barrier", "the search could add or remove atoms at the chemical potentials given, as if from a reservoir, and the interface energy includes what that gained; had the two crystals been their only source, with pure elements left over or the alloy's proportions shifted, the same cells would give 1.12 J/m², or less if those elements reacted in turn", "along (001) this ordered alloy is a stack of pure planes, and the search tried only three of each face's four endings, so which parent compound's layer meets the contact, and a surplus of up to a plane, may come from that limit or from only a slight preference"]}, "run_times": ["structure search with the learned potential PET-MAD, 8 runs (136 to 237 atoms): 878 to 1,459 s each on 16 vCPUs (AMD EPYC).", "r²SCAN relaxation in our DFT code, 2 runs (219 to 237 atoms): 203 to 533 s each on 60 vCPUs (Intel Xeon).", "r²SCAN single point in our DFT code (237 atoms): 893 s on 60 vCPUs (AMD EPYC).", "r²SCAN relaxation in our DFT code (136 atoms): 203 s on 16 vCPUs (AMD EPYC).", "r²SCAN single point in our DFT code (136 atoms): 309 s on 16 vCPUs (AMD EPYC).", "r²SCAN single point in our DFT code (219 atoms): 335 s on 60 vCPUs (Intel Xeon)."]}